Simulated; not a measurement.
{"formula": "LuCrF6", "space_group": "Fm-3m", "property": "effective masses", "method": {"name": "r²SCAN+U without spin–orbit coupling or phonons, as the bare bands' conductivity masses, averaged over each edge's carriers at 300 K", "program": "The DFT code and BoltzTraP2 26.3.1"}, "notes": ["The distance to the next band is the least at one k-point, among the states within 0.1 eV of the edge.", "The masses are averaged over magnetic domains.", "Spin–orbit coupling on its heavy atoms can change the masses markedly.", "r²SCAN puts lutetium's filled 4f level too high, so it may form the valence top here or mix into it, where a real crystal's doesn't.", "The moments are held in their order, which a real crystal may have lost at 300 K. Another order, even of nearly the same energy, can halve or double a heavy mass.", "Values are capped at 50 mₑ. A heavier mass is only rough, and the interpolation's noise can make it far too light.", "These masses can depend strongly on the U, and with the same U two codes differed by a quarter in one of our tests. Real carriers in such a crystal may hop as small polarons, which are left out.", "The remaining notes are on the crystal's structure and ground state.", "In our tests on five chlorides and bromides, the gap in r²SCAN with a U was up to 1.5 eV too narrow. We have tested no fluoride, whose gap may be several eV too narrow.", "r²SCAN+U can choose the wrong magnetic order, or give one to a crystal that really has none."], "caution": "Some of these results are doubtful; see the notes after them.", "structure": {"cell": {"a": 8.066}, "sites": [["Lu", "4a", 0, 0, 0], ["Cr", "4b", 0.5, 0.5, 0.5], ["F", "24e", 0.2635, 0, 0]], "relaxed_in": "r²SCAN+U (U = 1 eV on Cr)", "starting_structure": "a calculated one, made by putting other elements into a structure from the Materials Project or the Crystallography Open Database and relaxing it with the learned potential PET-OMat"}, "values": {"electron_mass_mₑ": "over 50", "electron_density_of_states_mass_mₑ": 42, "effective_density_of_conduction_states_at_300_K_per_cm3": 6.9e+21, "distance_to_the_next_conduction_band_of_its_spin_eV": 0.0, "hole_mass_mₑ": 14, "hole_density_of_states_mass_mₑ": 32, "effective_density_of_valence_states_at_300_K_per_cm3": 4.5e+21, "distance_to_the_next_valence_band_of_its_spin_eV": 0.0}, "ground_state": {"method": "r²SCAN+U", "program": "dft", "energy_above_hull_meV_per_atom": 35, "magnetic_order": "antiferromagnetic"}, "notes_on_the_results": {"notes": ["Electrons: 66 mₑ in all directions. Their density-of-states mass, with all bands and valleys, is 42.4 mₑ. Two bands of one spin meet at the edge, to within 5 meV.", "The magnetic cell is twice as large as the crystal's primitive cell. That folds the bands, so the next band can be the same one, brought from another wavevector."], "on_the_method": {"known_error": "We have no test on magnets or on bands as narrow as its electrons' and holes', whose masses depend strongly on the functional and the U, and whose real carriers often hop as small polarons."}}, "run_times": {"this_property": ["r²SCAN+U single point with band energies, 5 runs (16 atoms, 256 k-points, spin-polarised): from 13 s (bands at 1 k-point) to 63 s (bands at 320 k-points) on 16 vCPUs (Intel Xeon), summing to 3.3 min.", "BoltzTraP2, band interpolation and Boltzmann transport (16 atoms, 10 bands, 166 irreducible k-points): 7 s on 4 vCPUs (AMD EPYC).", "Together these used 53 vCPU-minutes."]}}